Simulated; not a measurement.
{"material": "amorphous Sb₄₂Te₅₈", "family": "selector and phase-change alloys", "design": {"base": "Te", "second": "Sb", "second_percent": 42, "third": null, "third_percent": 0, "fourth": null, "fourth_percent": 0}, "nominal_atomic_percent": {"Sb": 42.0, "Te": 58.0}, "method": "One cell of this glass, which learned potentials quenched from the melt and DFT then relaxed. One cell's values scatter about the glass's. The melts were cooled under a load, which was chosen to bring six trial glasses near their measured densities. So fast a quench leaves more disorder than a real glass has, and the composition may really crystallise or unmix. VASP then calculated the cells in r²SCAN+rVV10 at one k-point, without spin. A cell counts as relaxed if no force is over 0.15 eV/Å. A learned potential proposes how the ions follow a strain or a field, and directions in which it slides are pinned. That can leave one cell's modulus a fifth too high. The moduli are Voigt's averages, an upper bound. Neighbours are counted within 0.4 Å of the sum of their covalent radii but not across four-membered rings, and their means are over the atoms. The mean bond length averages each kind of bond's median. The formation energy is from the elements' crystals and molecules, whose runs had their own cutoff and k-meshes, with no correction. The electrons' responses are plain r²SCAN's. The spectrum is of independent electrons on a finer mesh, with the empty bands raised by HSE06's shift. Tauc's line is fitted where α is 100,000 to 400,000 per cm. The index is at 1550 nm, from that spectrum alone. The index leaves out the defects' absorption, below the Tauc gap or under 0.25 eV in r²SCAN. A nearly gapless cell's index can be a fifth from the others'.", "check_against_measurements": {"summary": "Against measurements on chalcogenide films and glasses, this method's mean error, and its root-mean-square error in a change, were: density 3% low and 4% (32 cases, and 1 with no value); Young's modulus 14% low and 20% (32 cases); index 7% high and 11% (18 cases); dielectric constant κ 4% high and 24% (8 cases, and 2 with no value); Tauc gap 22% low and 29% (27 cases). Over amorphous materials of all sorts, they were 1% high and 2% for 50 bond lengths, and 1% high and 13% for 53 coordination numbers. Between like materials the Tauc gap did no better than predicting no change. There were too few cases to judge dielectric constant κ. No formation energy or thermal conductivity was compared.", "properties": {"density": {"bar": "met", "least_change_taken_as_resolved": "10%"}, "Young's modulus": {"bar": "missed, with an error in a change of 20%, against a bar of 13% and 44% for predicting no change", "least_change_taken_as_resolved": "22%"}, "refractive index": {"bar": "missed, with an error in a change of 11%, against a bar of 3.5% and 22% for predicting no change", "least_change_taken_as_resolved": "13%"}, "mean bond length": {"bar": "missed, with an error in a change of 2.7% among films, against a bar of 2% and 22% for predicting no change", "least_change_taken_as_resolved": "4%"}, "mean coordination number": {"bar": "missed, with an error in a change of 13% (15% among films), against a bar of 10% and 69% for predicting no change", "least_change_taken_as_resolved": "17%"}}, "failed": {"Tauc gap, between like materials": "an error in a change of 29%, against a bar of 9% and 24% for predicting no change"}}, "atoms_in_the_cell": {"Sb": 42, "Te": 58}, "density_g_per_cm3": 5.856, "youngs_modulus_gpa": 22.347, "mean_coordination": 2.58, "mean_bond_length_angstrom": 2.894, "formation_energy_ev_per_atom": -0.003, "bulk_modulus_gpa": 18.33, "shear_modulus_gpa": 8.616, "failures": [], "structure_from_the_learned_potential": {"cubic_cell_side_angstrom": 15.085, "positions_angstrom": {"Sb": [[13.642, 12.303, 0.748], [0.603, 9.429, 1.99], [8.167, 14.046, 12.652], [1.995, 13.09, 13.488], [8.59, 4.228, 1.233], [1.013, 2.543, 13.663], [11.496, 3.825, 1.814], [5.792, 4.473, 3.885], [2.794, 6.479, 0.924], [13.636, 1.243, 1.614], [4.199, 0.937, 6.42], [5.238, 14.988, 0.127], [0.656, 12.303, 2.782], [7.911, 9.705, 12.474], [9.002, 3.175, 12.54], [12.844, 14.985, 10.853], [1.468, 2.76, 9.393], [9.606, 6.181, 7.981], [10.57, 11.12, 9.323], [0.015, 6.132, 3.549], [9.477, 14.69, 4.038], [7.905, 13.264, 7.53], [0.824, 9.582, 9.536], [12.716, 9.702, 4.868], [7.565, 10.644, 4.272], [14.498, 12.708, 7.639], [10.998, 6.822, 12.152], [5.769, 6.026, 12.832], [13.324, 5.248, 0.079], [8.895, 12.161, 0.908], [6.233, 3.153, 9.672], [10.578, 1.554, 7.465], [2.083, 8.3, 13.03], [12.249, 11.024, 11.686], [6.802, 7.885, 1.341], [6.731, 9.14, 8.041], [3.014, 0.465, 2.816], [14.699, 5.585, 10.496], [3.734, 6.576, 9.321], [12.633, 4.419, 6.146], [2.744, 13.827, 9.474], [5.425, 14.955, 12.337]], "Te": [[3.835, 3.767, 8.116], [2.969, 6.672, 3.686], [5.342, 5.281, 0.772], [0.289, 4.282, 5.641], [13.096, 2.566, 8.361], [0.304, 8.743, 4.842], [3.6, 9.188, 10.823], [9.369, 9.655, 2.142], [6.817, 4.486, 6.616], [8.402, 6.459, 13.774], [14.771, 0.037, 14.391], [13.576, 12.379, 4.681], [6.652, 11.378, 14.465], [3.586, 13.641, 5.004], [7.93, 11.797, 10.524], [13.282, 10.161, 7.968], [0.934, 7.061, 8.217], [12.027, 6.15, 3.483], [7.584, 0.542, 6.012], [0.399, 3.825, 1.291], [2.427, 1.034, 11.387], [12.854, 9.619, 1.755], [11.81, 1.049, 5.017], [1.994, 11.284, 7.527], [11.521, 13.463, 12.826], [6.665, 6.062, 10.011], [5.425, 14.946, 8.967], [13.833, 7.886, 11.816], [14.901, 12.991, 10.613], [6.943, 13.066, 2.801], [8.355, 6.284, 3.157], [3.267, 2.939, 4.253], [1.472, 0.663, 7.378], [8.861, 8.503, 6.298], [0.526, 10.65, 13.721], [3.422, 12.834, 0.801], [11.707, 14.091, 1.749], [0.291, 0.391, 3.694], [3.479, 2.133, 0.245], [9.49, 3.972, 5.881], [10.645, 4.426, 10.553], [9.755, 8.323, 10.126], [11.577, 13.912, 8.547], [2.054, 5.08, 11.896], [8.497, 0.721, 15.023], [8.944, 0.978, 10.728], [4.46, 7.891, 6.894], [7.288, 2.284, 2.926], [10.005, 12.392, 5.64], [4.282, 12.392, 11.759], [11.017, 1.852, 14.134], [3.898, 8.98, 0.044], [5.452, 3.194, 12.425], [13.345, 3.644, 12.832], [5.809, 11.519, 6.69], [12.375, 6.721, 7.738], [5.278, 9.15, 3.407], [10.498, 9.858, 13.662]]}}, "structure_relaxed_by_dft": {"cubic_cell_side_angstrom": 15.253, "positions_angstrom": {"Sb": [[13.894, 12.489, 0.723], [0.689, 9.584, 1.985], [8.1, 13.968, 12.896], [2.086, 13.027, 13.729], [8.858, 4.322, 1.302], [1.06, 2.585, 13.985], [11.671, 3.984, 2.161], [6.014, 4.72, 4.077], [2.931, 6.531, 0.91], [13.704, 1.216, 1.725], [4.162, 1.055, 6.463], [5.184, 15.228, 0.205], [0.716, 12.467, 2.813], [8.093, 9.732, 12.418], [8.892, 2.707, 13.139], [13.319, 15.046, 10.971], [1.689, 2.879, 9.549], [9.701, 6.418, 8.069], [10.754, 11.507, 9.301], [0.075, 6.133, 3.692], [9.616, 15.013, 3.993], [8.064, 13.578, 7.497], [0.667, 9.609, 9.554], [12.816, 9.809, 4.799], [7.73, 10.916, 4.238], [14.674, 12.738, 7.5], [10.701, 6.493, 12.139], [5.857, 5.858, 12.887], [13.328, 5.368, 0.22], [9.109, 12.173, 0.679], [6.674, 2.442, 9.711], [10.531, 1.729, 7.626], [1.821, 8.152, 13.172], [12.339, 11.129, 11.725], [6.838, 8.081, 1.444], [6.91, 9.456, 8.039], [2.742, 0.581, 2.868], [14.997, 5.682, 10.385], [3.904, 6.713, 9.429], [12.825, 4.465, 6.326], [2.563, 13.98, 9.535], [5.384, 14.958, 12.524]], "Te": [[4.159, 3.72, 8.386], [2.942, 6.8, 3.699], [5.522, 5.432, 1.002], [0.354, 4.357, 5.869], [13.007, 2.726, 8.65], [0.266, 8.842, 4.828], [3.264, 9.256, 11.0], [9.574, 9.837, 2.197], [7.017, 4.523, 6.795], [8.421, 6.688, 13.94], [15.115, 0.054, 14.799], [13.708, 12.5, 4.652], [6.792, 11.28, 14.529], [3.748, 13.973, 4.808], [8.093, 12.0, 10.607], [13.293, 10.268, 7.871], [0.904, 7.151, 8.147], [12.139, 6.313, 3.722], [7.591, 0.607, 5.893], [0.311, 3.899, 1.306], [2.191, 0.94, 11.518], [13.106, 9.815, 1.698], [11.905, 1.048, 5.294], [1.981, 11.336, 7.54], [11.84, 13.62, 12.886], [6.591, 6.783, 10.366], [5.519, 15.096, 9.139], [14.25, 7.93, 11.859], [15.204, 12.925, 10.592], [7.227, 13.275, 2.569], [8.43, 6.368, 3.274], [3.354, 2.949, 4.295], [1.484, 0.681, 7.492], [8.93, 8.684, 6.194], [0.442, 10.672, 13.937], [3.515, 12.85, 0.859], [11.811, 14.17, 1.714], [0.056, 0.385, 3.918], [3.586, 2.378, 0.146], [9.686, 4.118, 6.048], [9.788, 4.388, 10.555], [10.12, 8.49, 10.215], [11.849, 14.14, 8.705], [2.106, 5.057, 11.893], [8.355, 0.701, 15.249], [8.999, 0.788, 11.021], [4.669, 8.061, 7.009], [7.443, 2.487, 3.012], [10.081, 12.684, 5.593], [4.211, 12.417, 11.86], [11.39, 1.822, 14.273], [4.059, 8.886, 15.049], [5.687, 2.963, 12.359], [13.171, 3.723, 13.169], [5.944, 11.805, 6.692], [12.5, 6.823, 7.88], [5.395, 9.36, 3.505], [10.627, 9.998, 13.735]]}}, "run_times": ["melt and quench on a learned NEP in LAMMPS, and an anneal on PET-MAD-S 1.6, 6 runs (100 atoms): 1,102 to 1,599 s each on 4 vCPUs (AMD EPYC).", "r²SCAN+rVV10 relaxation in VASP, 6 runs (100 atoms): 582 to 2,059 s each on 16 vCPUs (AMD EPYC, Intel Xeon).", "r²SCAN response to a field in VASP, with no result, 3 runs: 116 to 14,755 s each on 16 vCPUs (AMD EPYC).", "r²SCAN+rVV10 elastic constants in VASP, 6 runs (100 atoms): 936 to 1,760 s each on 16 vCPUs (AMD EPYC, Intel Xeon).", "HSE06 levels in VASP, 4 runs (100 atoms): 153 to 319 s each on 16 vCPUs (AMD EPYC).", "r²SCAN optical spectrum in VASP, 4 runs (100 atoms): 553 to 1,247 s each on 16 vCPUs (AMD EPYC).", "r²SCAN response to a field in VASP (100 atoms): 6,305 s on 16 vCPUs (AMD EPYC)."]}